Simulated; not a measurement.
{"fragment": "SiH3N(CH3)2", "formula": "SiC2H9N", "covered_by": "Ni*, 24 in the cell, or 22.9 a nm²", "face": "δ-Ni₂Si(100)", "about": "Part of a network of reactions for the thermal atomic layer deposition of Ni2Si on itself. The slab was cut from the crystal at rev-vdW-DF2's lattice (a = 5.016, b = 3.715, c = 7.040 Å), and is 6.9 Å thick, with its lowest 44% of atoms held and Ni outermost. In rev-vdW-DF2 it had the lowest surface energy, by only 1 to 3%, of 57 endings of 9 low-index faces that aren't polar, each in its smallest cell, at chemical potentials midway between those of the film's equilibria with its two neighbouring solids. In rev-vdW-DF2's tests of this slab with Cl, CO and an adatom, a finer k-mesh than the energies' moved an energy of adsorption by up to 0.007 eV (0.5%), a wider cell (where the site was the same) by 0.009 eV (0.7%), and more held layers by 0.07 eV (5.0%), where the percentages are of those energies' mean size. The film is taken to be this form of the crystal, though it may grow in another, or be amorphous.", "method": "Plane-wave PAW DFT in our DFT code. rev-vdW-DF2 made the structures and vibrations, from starts that learned potentials proposed, and r²SCAN+rVV10, optB88-vdW and RPBE are single points on those structures. optB88-vdW is close kin to rev-vdW-DF2, so their agreement shows little. RPBE has no dispersion, so it binds large fragments too weakly, to the slab and to each other. A star marks what is adsorbed. Energies are electronic, with no zero-point energy unless they say so. PET-MAD ran with D3 dispersion. The slab is Ni48Si24, with its lowest 32 atoms held, in a cell of 1.05 nm² by 27.5 Å, with a dipole correction. Its k-mesh is 2×2 shifted for structures and 3×3 for energies, which are extrapolated from a Gaussian smearing of 0.2 eV. Each energy had a search for lower electronic states. rev-vdW-DF2's also tested for a magnet, and the other methods have spin only where it found one. In a bond or a structure the slab's atoms are marked (s) and the layer's (l), and z is from the slab's highest atom under the layer alone. Atoms count as bonded within 1.22 times the sum of their covalent radii plus 0.1 Å, and hollows of different stacking aren't told apart. Wavenumbers are with the slab held still, so by the reduced mass the stretch of a bond to one of its atoms is too low, by up to about half where that atom is much the lighter. The layer is held still too, so the stretch of a heavy atom's bond to one of its light atoms can be several times too low. The layer serves as the surface. Its atoms stay near their places in the lowest arrangement found in which all touch the slab, and none of the slab's moves by over about 1.8 Å. Each energy is taken against that layer alone. Whatever the equation names is added to the whole layer. Whether such a layer would form, or last at a process's temperature, isn't tested here.", "the_layer_alone_in_rev-vdW-DF2": {"copies_by_their_bonds": {"Ni to 1 Ni": 8, "Ni to 3 Ni and 2 Si": 4, "Ni to 3 Ni": 4, "Ni to 1 Ni and 1 Si": 4, "Ni to 4 Ni and 1 Si": 4}, "contacts_of_bonding_length_between_copies": {"Ni–Ni": 72}}, "known_errors": ["Against 9 binding energies of H, O and small molecules on Ru, Rh and Ir, derived from measurements, the mean absolute error was 0.33 eV (29% of the mean size) in rev-vdW-DF2, 0.49 (43%) in r²SCAN+rVV10, 0.33 (29%) in optB88-vdW and 0.29 (25%) in RPBE. In rev-vdW-DF2, all of them were too strong. RPBE's error is mostly that of NH₃ and two alkanes, which it binds too weakly or not at all. In rev-vdW-DF2, 7 differences between them of over 0.2 eV (0.61 on average) were 25% off, and 100% had the right sign. So rev-vdW-DF2 missed our pass mark (0.2 eV and 25%, with differences under 50% off and 85% right in sign). Trends between faces are barely tested. No measured case had a halogen, a precursor or a large ligand, or was on Mo or a compound.", "That check is of clean faces. Among spectators only two values were checked, water's binding among O on Ru and CO's barrier to burning among O on Rh (with 0.44 of a layer, against the measured 0.5), and the mean absolute error was 0.18 eV (20% of the mean size) in rev-vdW-DF2, 0.33 (37%) in r²SCAN+rVV10, 0.18 (21%) in optB88-vdW and 0.27 (30%) in RPBE. These are too few for a pass.", "A lower arrangement may exist. A fragment that is no step's reactant has seldom had such a start.", "Of 161 random states and tops on covered faces, a search twice as long from another seed found one lower by over 0.1 eV for 29 (18%), by 1.12 eV at most, and only a higher one for 25. It found one for 1 of the 2 that had none.", "In 14 random cases with no spin in the narrower cells, VASP's r²SCAN+rVV10 gave the saddles' heights over their two ends within 0.008 eV of this program's on average (1.0% of their mean size), and 0.04 eV at worst."], "search": "The learned potential PET-MAD relaxed 112 starts, and then 64 changes to the lowest. The starts brought the free molecule down onto the layer, so a lower form may lie behind a barrier. Another learned potential relaxed the lowest again, with more starts. DFT relaxed 6 of the proposed structures.", "reaction": "SiH3N(CH3)2(g) → SiH3N(CH3)2*", "its_energy_eV": {"covered": {"rev-vdW-DF2": -2.05, "r²SCAN+rVV10": -2.18, "optB88-vdW": -1.97, "RPBE": -0.86, "range": "1.32 eV, 75% of their mean size (0.21 eV without RPBE)", "signs": "agree"}, "clean": {"rev-vdW-DF2": -2.26, "r²SCAN+rVV10": -2.56, "optB88-vdW": -2.16, "RPBE": -1.14}}, "rise_from_the_clean_face_eV": {"rev-vdW-DF2": 0.21, "r²SCAN+rVV10": 0.37, "optB88-vdW": 0.19, "RPBE": 0.28, "range": "0.18 eV, 69% of their mean size (0.18 eV without RPBE)", "signs": "agree"}, "in_rev-vdW-DF2": {"bonded": "Si to 2 Ni; H to 1 Ni (×2)", "bonded_on_the_clean_face": "N to 1 Ni; Si to 2 Ni and 1 Si; H to 1 Ni (×2)", "bonds_to_the_slab_Å": {"Si10–Ni(l)": [2.31, 2.31], "H11–Ni(l)": [1.51], "H12–Ni(l)": [1.51]}, "own_bonds_Å": {"C1–N5": 1.45, "N5–C6": 1.45, "N5–Si10": 1.77, "Si10–H11": 1.82, "Si10–H12": 1.82, "Si10–H13": 1.5}, "bader_charge_e": 0.12, "bader_charges_e": {"C1": 0.34, "N5": -1.37, "C6": 0.34, "Si10": 2.11}, "work_function_eV": {"the_layer_alone": 4.95, "with_it": 4.72}, "moment_of_the_cell_μB": {"the_layer_alone": 10.81, "with_it": 8.77}, "wavenumbers_cm-1": "63 68 83 113 156 201 230 230 308 345 400 439 484 595 623 695 815 890 951 1039 1051 1087 1151 1227 1363 1386 1392 1411 1419 1433 1804 1812 2085 2539 2565 2942 2943 3033 3033", "structure_Å": "C1 0.00 0.00 4.88; H2 1.08 -0.17 4.99; H3 -0.54 -0.47 5.71; H4 -0.33 -0.55 3.94; N5 -0.31 1.41 4.81; C6 -1.74 1.65 4.87; H7 -2.27 1.29 3.94; H8 -2.19 1.09 5.71; H9 -1.98 2.71 4.99; Si10 0.72 2.50 3.87; H11 2.15 1.38 3.87; H12 -0.48 3.87 3.87; H13 1.53 3.36 4.80; Ni(l) -0.55 3.72 2.37; Ni(l) 2.01 1.30 2.37"}, "doubts": ["Some of these results are doubtful; see the notes after them."], "notes_on_the_results": {"doubts": ["SiH3N(CH3)2* has a moment in r²SCAN+rVV10 that differs from rev-vdW-DF2's by over 2 μB, so that energy may include the slab's own magnetism.", "SiH3N(CH3)2* has a pose 0.68 eV lower in rev-vdW-DF2 that counts as broken, though its Si–H distance is only 2.02 Å, so its energy depends on where a bond is taken to end.", "In rev-vdW-DF2 5 of 6 starts of SiH3N(CH3)2* didn't stay as they were. The lowest of those became SiHN(CH3)2* + 2 H*, 1.32 eV below the given state, which may be short-lived.", "On PET-MAD 102 of 112 starts of SiH3N(CH3)2* broke up, so it may split as it lands. Its state is only the lowest that stayed whole.", "In rev-vdW-DF2 1 of 5 starts of SiH3N(CH3)2* on the clean face didn't stay as they were. The lowest of those became SiH2N(CH3)2* + H*, 0.04 eV below the given state, which may be short-lived.", "On PET-MAD 17 of 112 starts of SiH3N(CH3)2* on the clean face broke up, so it may split as it lands. Its state is only the lowest that stayed whole.", "The layer alone has a moment in r²SCAN+rVV10 that differs from rev-vdW-DF2's by over 2 μB, so that energy may include the slab's own magnetism."]}, "run_times": ["a search for a fragment's layers with the learned potential PET-MAD (97 atoms): 2,556 s on 16 vCPUs (AMD EPYC).", "anneals by molecular dynamics, and relaxations with a learned potential, and not DFT (96 atoms): 114 s on one shared H100.", "relaxations with a learned potential, and not DFT, 2 runs (96 to 109 atoms): 1 to 32 s each on one shared H100.", "rev-vdW-DF2 relaxation of a slab in our DFT code, 10 runs (96 to 109 atoms): 242 to 3,174 s each on 16 vCPUs (AMD EPYC, Intel Xeon).", "rev-vdW-DF2 single point on a slab in our DFT code, with a search for lower electronic states, 3 runs (96 atoms): 281 to 377 s each on 16 vCPUs (AMD EPYC, Intel Xeon).", "a search for a fragment's poses with the learned potential PET-MAD (109 atoms): 1,598 s on 16 vCPUs (AMD EPYC).", "r²SCAN+rVV10 single point on a slab in our DFT code, with a search for lower electronic states (96 atoms): 3,176 s on 16 vCPUs (Intel Xeon).", "optB88-vdW single point on a slab in our DFT code, with a search for lower electronic states (96 atoms): 814 s on 16 vCPUs (Intel Xeon).", "RPBE single point on a slab in our DFT code, with a search for lower electronic states (96 atoms): 301 s on 16 vCPUs (Intel Xeon).", "rev-vdW-DF2 single point on a slab in our DFT code, with a search for lower electronic states (109 atoms): 166 s on 32 vCPUs (AMD EPYC).", "rev-vdW-DF2 force constants of an adsorbate by finite differences in our DFT code, 3 runs (109 atoms): 1,032 to 2,741 s each on 16 vCPUs (AMD EPYC, Intel Xeon).", "r²SCAN+rVV10 single point on a slab in our DFT code, with a search for lower electronic states (109 atoms): 1,274 s on 32 vCPUs (AMD EPYC).", "optB88-vdW single point on a slab in our DFT code, with a search for lower electronic states (109 atoms): 159 s on 32 vCPUs (AMD EPYC).", "RPBE single point on a slab in our DFT code, with a search for lower electronic states (109 atoms): 152 s on 32 vCPUs (AMD EPYC)."]}